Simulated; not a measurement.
{"series": "Dopants on 3.12% of the Sb sites of InSb (4.5×10²⁰ cm⁻³)", "what_changes": "the dopant", "about": "These values are gathered from the members' own records, and the series may have further members that aren't given here. A pair of members is compared in the methods that have both. The methods disagree on it if two put it in opposite orders, each by more than any stated margin, and it's otherwise too close to tell if one is within that margin. Signs are counted likewise. A percentage is null where the mean size is within the margin. Agreement between methods doesn't show that they're right.", "quantities": [{"quantity": "free electrons for each dopant, with holes negative", "methods_and_checks": ["Plane-wave PAW calculations in VASP 6.6.1 (our patched build) of ordered supercells with the undoped lattice, on r²SCAN's structures (with rVV10 in a layered host), with no spin–orbit coupling. Our own script unfolds their bands onto the host's."], "agreement": {"margin": 0.15, "all methods": {"on_each_pair's_order": {"agree": 40, "disagree": 0, "too_close_to_tell": 15}}, "TASK against r²SCAN": {"on_each_pair's_order": {"agree": 40, "disagree": 0, "too_close_to_tell": 15}, "mean_difference": 0.0, "mean_absolute_difference_as_percent_of_the_mean_size": 0.0}, "LAK against r²SCAN": {"on_each_pair's_order": {"agree": 40, "disagree": 0, "too_close_to_tell": 15}, "mean_difference": 0.0, "mean_absolute_difference_as_percent_of_the_mean_size": 0.0}, "HSE06 against r²SCAN": {"on_each_pair's_order": {"agree": 26, "disagree": 0, "too_close_to_tell": 10}, "mean_difference": 0.0, "mean_absolute_difference_as_percent_of_the_mean_size": 0.0}}}, {"quantity": "the gap between the cell's own filled and empty bands, at the undoped lattice, in eV"}, {"quantity": "the change in the gap between the host's band edges, at the undoped lattice, in eV", "methods_and_checks": ["Plane-wave PAW calculations in VASP 6.6.1 (our patched build) of ordered supercells with the undoped lattice, on r²SCAN's structures (with rVV10 in a layered host), with no spin–orbit coupling. Our own script unfolds their bands onto the host's. None of these functionals has the carriers' dynamical screening, which narrows a real doped crystal's gap, and only the hybrid has part of their exchange. The gap's narrowing by carriers missed our check: for Si in β-Ga₂O₃ and Zn in GaAs, HSE06 gave only about 12% of that inferred from measurements, and the meta-GGAs about 5%. For 11 isovalent dopants in tetrahedral hosts and In₂O₃, HSE06's change of gap, with the lattice free, always had the measured sign, and a median error of 0.02 eV, or 18% (15 to 34% in the meta-GGAs). It missed our check on the differences between one host's dopants. The array's shape matters. For 147 dopants in two shapes of cell, scaled to one concentration, r²SCAN's change of gap differed by a median of 0.012 eV (28% of it), and for one in ten by over 0.04 eV, or more than its own size. The edges are the host's own, at Γ and at Γ, and each is the mean of any states that the dopant splits, at one k-point of the cell. Its own states, a split-off one or another valley may lie further into the gap."], "agreement": {"margin": 0.01, "all methods": {"on_each_pair's_order": {"agree": 50, "disagree": 0, "too_close_to_tell": 5}}, "TASK against r²SCAN": {"on_each_pair's_order": {"agree": 51, "disagree": 0, "too_close_to_tell": 4}, "mean_difference": -0.00245, "mean_absolute_difference_as_percent_of_the_mean_size": 8.5}, "LAK against r²SCAN": {"on_each_pair's_order": {"agree": 51, "disagree": 0, "too_close_to_tell": 4}, "mean_difference": -0.009, "mean_absolute_difference_as_percent_of_the_mean_size": 9.4}, "HSE06 against r²SCAN": {"on_each_pair's_order": {"agree": 33, "disagree": 0, "too_close_to_tell": 3}, "mean_difference": -0.011, "mean_absolute_difference_as_percent_of_the_mean_size": 10.2}}}, {"quantity": "the change in the gap once the lattice is free, in eV", "methods_and_checks": ["Plane-wave PAW calculations in VASP 6.6.1 (our patched build) of ordered supercells with the undoped lattice, on r²SCAN's structures (with rVV10 in a layered host), with no spin–orbit coupling. Our own script unfolds their bands onto the host's. None of these functionals has the carriers' dynamical screening, which narrows a real doped crystal's gap, and only the hybrid has part of their exchange. The gap's narrowing by carriers missed our check: for Si in β-Ga₂O₃ and Zn in GaAs, HSE06 gave only about 12% of that inferred from measurements, and the meta-GGAs about 5%. For 11 isovalent dopants in tetrahedral hosts and In₂O₃, HSE06's change of gap, with the lattice free, always had the measured sign, and a median error of 0.02 eV, or 18% (15 to 34% in the meta-GGAs). It missed our check on the differences between one host's dopants. The array's shape matters. For 147 dopants in two shapes of cell, scaled to one concentration, r²SCAN's change of gap differed by a median of 0.012 eV (28% of it), and for one in ten by over 0.04 eV, or more than its own size. The edges are the host's own, at Γ and at Γ, and each is the mean of any states that the dopant splits, at one k-point of the cell. Its own states, a split-off one or another valley may lie further into the gap. To that is added the undoped host's change of gap, in r²SCAN, under the strain that would free the doped cell."], "agreement": {"margin": 0.01, "all methods": {"on_each_pair's_order": {"agree": 50, "disagree": 1, "too_close_to_tell": 4}}, "TASK against r²SCAN": {"on_each_pair's_order": {"agree": 51, "disagree": 1, "too_close_to_tell": 3}, "mean_difference": -0.00236, "mean_absolute_difference_as_percent_of_the_mean_size": 11.3}, "LAK against r²SCAN": {"on_each_pair's_order": {"agree": 53, "disagree": 0, "too_close_to_tell": 2}, "mean_difference": -0.009, "mean_absolute_difference_as_percent_of_the_mean_size": 12.5}, "HSE06 against r²SCAN": {"on_each_pair's_order": {"agree": 34, "disagree": 0, "too_close_to_tell": 2}, "mean_difference": -0.011, "mean_absolute_difference_as_percent_of_the_mean_size": 12.0}}}, {"quantity": "the Fermi level's depth into the valence band, in eV", "methods_and_checks": ["Plane-wave PAW calculations in VASP 6.6.1 (our patched build) of ordered supercells with the undoped lattice, on r²SCAN's structures (with rVV10 in a layered host), with no spin–orbit coupling. Our own script unfolds their bands onto the host's. The rise of the absorption edge, or of the Fermi level over the valence edge, missed our check: for 10 donors in oxides and GaN, HSE06's was always above the measured one, by a median of 0.24 eV, or 82%, and the meta-GGAs' by 0.23 to 0.29 eV. It had the right order in 39 of the 41 pairs of one lab's samples that differ by over 0.05 eV. Between two shapes of cell, for 120 donors and acceptors in r²SCAN, the dopant's effect on the Fermi level differed by a median of 0.006 eV (2% of its depth), and for one in ten by over 0.04 eV (9%). Its effect on the mass differed by under 4% of the mass for nine in ten."], "agreement": {"margin": 0.03, "all methods": {"on_each_pair's_order": {"agree": 0, "disagree": 0, "too_close_to_tell": 6}}, "TASK against r²SCAN": {"on_each_pair's_order": {"agree": 0, "disagree": 0, "too_close_to_tell": 6}, "mean_difference": 0.01, "mean_absolute_difference_as_percent_of_the_mean_size": 5.2}, "LAK against r²SCAN": {"on_each_pair's_order": {"agree": 0, "disagree": 0, "too_close_to_tell": 6}, "mean_difference": -0.002, "mean_absolute_difference_as_percent_of_the_mean_size": 1.0}, "HSE06 against r²SCAN": {"on_each_pair's_order": {"agree": 0, "disagree": 0, "too_close_to_tell": 1}, "mean_difference": 0.0055, "mean_absolute_difference_as_percent_of_the_mean_size": 2.8}}}, {"quantity": "the holes' optical mass, in free electron masses", "methods_and_checks": ["Plane-wave PAW calculations in VASP 6.6.1 (our patched build) of ordered supercells with the undoped lattice, on r²SCAN's structures (with rVV10 in a layered host), with no spin–orbit coupling. Our own script unfolds their bands onto the host's. The masses missed our check against measured plasma energies: for 10 pairs of host and dopant, HSE06's median error was 32%, and the meta-GGAs' 19 to 34%. In HSE06, Mo in In₂O₃ got no mass, and counts as a miss. P in Ge was within 1%, Sn in In₂O₃ about 10% too light, C in GaAs 45% too heavy, and Nb in SrTiO₃ 65% too light. Two labs' masses for Al in ZnO themselves differ by a factor of 1.8. Between two shapes of cell, for 120 donors and acceptors in r²SCAN, the dopant's effect on the Fermi level differed by a median of 0.006 eV (2% of its depth), and for one in ten by over 0.04 eV (9%). Its effect on the mass differed by under 4% of the mass for nine in ten."], "agreement": {"margin": 0.03, "all methods": {"on_each_pair's_order": {"agree": 0, "disagree": 0, "too_close_to_tell": 6}}, "TASK against r²SCAN": {"on_each_pair's_order": {"agree": 0, "disagree": 0, "too_close_to_tell": 6}, "mean_difference": -0.012, "mean_absolute_difference_as_percent_of_the_mean_size": 3.2}, "LAK against r²SCAN": {"on_each_pair's_order": {"agree": 0, "disagree": 0, "too_close_to_tell": 6}, "mean_difference": 0.00475, "mean_absolute_difference_as_percent_of_the_mean_size": 1.3}, "HSE06 against r²SCAN": {"on_each_pair's_order": {"agree": 0, "disagree": 0, "too_close_to_tell": 1}, "mean_difference": -0.007, "mean_absolute_difference_as_percent_of_the_mean_size": 1.9}}}, {"quantity": "the holes' optical mass over that of the undoped host's rigid bands with as many, less one, in %"}, {"quantity": "the rise of the vertical absorption edge with holes, at the undoped lattice, in eV", "methods_and_checks": ["Plane-wave PAW calculations in VASP 6.6.1 (our patched build) of ordered supercells with the undoped lattice, on r²SCAN's structures (with rVV10 in a layered host), with no spin–orbit coupling. Our own script unfolds their bands onto the host's. None of these functionals has the carriers' dynamical screening, which narrows a real doped crystal's gap, and only the hybrid has part of their exchange. The rise of the absorption edge, or of the Fermi level over the valence edge, missed our check: for 10 donors in oxides and GaN, HSE06's was always above the measured one, by a median of 0.24 eV, or 82%, and the meta-GGAs' by 0.23 to 0.29 eV. It had the right order in 39 of the 41 pairs of one lab's samples that differ by over 0.05 eV."], "agreement": {"margin": 0.03, "all methods": {"on_each_pair's_order": {"agree": 4, "disagree": 0, "too_close_to_tell": 2}}, "TASK against r²SCAN": {"on_each_pair's_order": {"agree": 5, "disagree": 0, "too_close_to_tell": 1}, "mean_difference": 0.00175, "mean_absolute_difference_as_percent_of_the_mean_size": 3.3}, "LAK against r²SCAN": {"on_each_pair's_order": {"agree": 5, "disagree": 0, "too_close_to_tell": 1}, "mean_difference": -0.0202, "mean_absolute_difference_as_percent_of_the_mean_size": 6.6}, "HSE06 against r²SCAN": {"on_each_pair's_order": {"agree": 0, "disagree": 0, "too_close_to_tell": 1}, "mean_difference": -0.0155, "mean_absolute_difference_as_percent_of_the_mean_size": 4.2}}}, {"quantity": "the lattice's mean linear strain over the dopants' density, in Å³", "methods_and_checks": [{"for": ["C", "N", "O", "Si", "P", "Ge", "As", "Sn", "Bi"], "about": "r²SCAN in VASP 6.6.1 (our patched build): the stress of an ordered supercell, relaxed at the undoped lattice, over the host's stiffness. Against measured lattices, for 17 dopants in Si, Ge, diamond, GaAs, GaSb and two oxides, the median error in the strain over the dopants' density was 0.25 Å³, or 9%, with every sign right, which passed our check. In those oxides, Nb's in SrTiO₃ was 1% too large, and Sn's in In₂O₃ 37% too small. It has no layered host."}, {"for": ["S", "Se", "Te"], "about": "r²SCAN in VASP 6.6.1 (our patched build): the stress of an ordered supercell, relaxed at the undoped lattice, over the host's stiffness. Against measured lattices, for 17 dopants in Si, Ge, diamond, GaAs, GaSb and two oxides, the median error in the strain over the dopants' density was 0.25 Å³, or 9%, with every sign right, which passed our check. In those oxides, Nb's in SrTiO₃ was 1% too large, and Sn's in In₂O₃ 37% too small. It has no layered host. "}]}, {"quantity": "the scattering potential for holes, in eV Å³", "methods_and_checks": ["Plane-wave PAW calculations in VASP 6.6.1 (our patched build) of ordered supercells with the undoped lattice, on r²SCAN's structures (with rVV10 in a layered host), with no spin–orbit coupling. Our own script unfolds their bands onto the host's. The array folds host states near the valence edge onto each other, and the dopant's self-consistent potential mixes them. The scattering potential is the root-mean-square matrix element between those that first become nearly level, about 0.25 eV from the edge and 0.48 Å⁻¹ apart, times the cell's volume. Where a second band is nearly level at the same wavevector, the mean includes the element with it too, which may be zero by symmetry. In the Born approximation the rate of scattering between them goes as its square. It isn't a mobility, and says nothing of scattering between other states. It's left out where the dopant mixes them strongly with further levels. It hasn't been checked against measurements."], "agreement": {"margin": 10.0, "all methods": {"on_each_pair's_order": {"agree": 4, "disagree": 0, "too_close_to_tell": 2}}, "TASK against r²SCAN": {"on_each_pair's_order": {"agree": 4, "disagree": 0, "too_close_to_tell": 2}, "mean_difference": 4.75, "mean_absolute_difference_as_percent_of_the_mean_size": 7.9}, "LAK against r²SCAN": {"on_each_pair's_order": {"agree": 4, "disagree": 0, "too_close_to_tell": 2}, "mean_difference": 2.75, "mean_absolute_difference_as_percent_of_the_mean_size": 5.4}, "HSE06 against r²SCAN": {"on_each_pair's_order": {"agree": 1, "disagree": 0}, "mean_difference": 4.0, "mean_absolute_difference_as_percent_of_the_mean_size": 6.9}}}, {"quantity": "the scattering potential for electrons, in eV Å³", "methods_and_checks": ["Plane-wave PAW calculations in VASP 6.6.1 (our patched build) of ordered supercells with the undoped lattice, on r²SCAN's structures (with rVV10 in a layered host), with no spin–orbit coupling. Our own script unfolds their bands onto the host's. The array folds host states near the conduction edge onto each other, and the dopant's self-consistent potential mixes them. The scattering potential is the root-mean-square matrix element between those that first become nearly level, about 0.74 eV from the edge and 0.83 Å⁻¹ apart, times the cell's volume. Where a second band is nearly level at the same wavevector, the mean includes the element with it too, which may be zero by symmetry. In the Born approximation the rate of scattering between them goes as its square. It isn't a mobility, and says nothing of scattering between other states. It's left out where the dopant mixes them strongly with further levels. It hasn't been checked against measurements."], "agreement": {"margin": 10.0, "all methods": {"on_each_pair's_order": {"agree": 14, "disagree": 0, "too_close_to_tell": 1}}, "TASK against HSE06": {"on_each_pair's_order": {"agree": 14, "disagree": 0, "too_close_to_tell": 1}, "mean_difference": -5.33, "mean_absolute_difference_as_percent_of_the_mean_size": 6.7}, "r²SCAN against HSE06": {"on_each_pair's_order": {"agree": 9, "disagree": 0, "too_close_to_tell": 1}, "mean_difference": -10.2, "mean_absolute_difference_as_percent_of_the_mean_size": 8.4}, "LAK against HSE06": {"on_each_pair's_order": {"agree": 10, "disagree": 0}, "mean_difference": -7.4, "mean_absolute_difference_as_percent_of_the_mean_size": 8.1}}}, {"quantity": "the Fermi level's depth into the conduction band, in eV", "methods_and_checks": ["Plane-wave PAW calculations in VASP 6.6.1 (our patched build) of ordered supercells with the undoped lattice, on r²SCAN's structures (with rVV10 in a layered host), with no spin–orbit coupling. Our own script unfolds their bands onto the host's. The rise of the absorption edge, or of the Fermi level over the valence edge, missed our check: for 10 donors in oxides and GaN, HSE06's was always above the measured one, by a median of 0.24 eV, or 82%, and the meta-GGAs' by 0.23 to 0.29 eV. It had the right order in 39 of the 41 pairs of one lab's samples that differ by over 0.05 eV. Between two shapes of cell, for 120 donors and acceptors in r²SCAN, the dopant's effect on the Fermi level differed by a median of 0.006 eV (2% of its depth), and for one in ten by over 0.04 eV (9%). Its effect on the mass differed by under 4% of the mass for nine in ten."], "agreement": {"margin": 0.03, "all methods": {"on_each_pair's_order": {"agree": 2, "disagree": 0, "too_close_to_tell": 1}}, "r²SCAN against HSE06": {"on_each_pair's_order": {"agree": 3, "disagree": 0}, "mean_difference": -0.0423, "mean_absolute_difference_as_percent_of_the_mean_size": 4.0}, "TASK against HSE06": {"on_each_pair's_order": {"agree": 2, "disagree": 0, "too_close_to_tell": 1}, "mean_difference": -0.014, "mean_absolute_difference_as_percent_of_the_mean_size": 2.1}, "LAK against HSE06": {"on_each_pair's_order": {"agree": 3, "disagree": 0}, "mean_difference": -0.116, "mean_absolute_difference_as_percent_of_the_mean_size": 10.9}}}, {"quantity": "the electrons' optical mass, in free electron masses", "methods_and_checks": ["Plane-wave PAW calculations in VASP 6.6.1 (our patched build) of ordered supercells with the undoped lattice, on r²SCAN's structures (with rVV10 in a layered host), with no spin–orbit coupling. Our own script unfolds their bands onto the host's. The masses missed our check against measured plasma energies: for 10 pairs of host and dopant, HSE06's median error was 32%, and the meta-GGAs' 19 to 34%. In HSE06, Mo in In₂O₃ got no mass, and counts as a miss. P in Ge was within 1%, Sn in In₂O₃ about 10% too light, C in GaAs 45% too heavy, and Nb in SrTiO₃ 65% too light. Two labs' masses for Al in ZnO themselves differ by a factor of 1.8. Between two shapes of cell, for 120 donors and acceptors in r²SCAN, the dopant's effect on the Fermi level differed by a median of 0.006 eV (2% of its depth), and for one in ten by over 0.04 eV (9%). Its effect on the mass differed by under 4% of the mass for nine in ten."], "agreement": {"margin": 0.01, "all methods": {"on_each_pair's_order": {"agree": 0, "disagree": 0, "too_close_to_tell": 3}}, "r²SCAN against HSE06": {"on_each_pair's_order": {"agree": 0, "disagree": 0, "too_close_to_tell": 3}, "mean_difference": 0.00367, "mean_absolute_difference_as_percent_of_the_mean_size": 2.1}, "TASK against HSE06": {"on_each_pair's_order": {"agree": 0, "disagree": 0, "too_close_to_tell": 3}, "mean_difference": 0.0303, "mean_absolute_difference_as_percent_of_the_mean_size": 17.2}, "LAK against HSE06": {"on_each_pair's_order": {"agree": 0, "disagree": 0, "too_close_to_tell": 3}, "mean_difference": 0.00867, "mean_absolute_difference_as_percent_of_the_mean_size": 4.9}}}, {"quantity": "the electrons' optical mass over that of the undoped host's rigid bands with as many, less one, in %"}, {"quantity": "the rise of the vertical absorption edge with electrons, at the undoped lattice, in eV", "methods_and_checks": ["Plane-wave PAW calculations in VASP 6.6.1 (our patched build) of ordered supercells with the undoped lattice, on r²SCAN's structures (with rVV10 in a layered host), with no spin–orbit coupling. Our own script unfolds their bands onto the host's. None of these functionals has the carriers' dynamical screening, which narrows a real doped crystal's gap, and only the hybrid has part of their exchange. The rise of the absorption edge, or of the Fermi level over the valence edge, missed our check: for 10 donors in oxides and GaN, HSE06's was always above the measured one, by a median of 0.24 eV, or 82%, and the meta-GGAs' by 0.23 to 0.29 eV. It had the right order in 39 of the 41 pairs of one lab's samples that differ by over 0.05 eV."], "agreement": {"margin": 0.03, "all methods": {"on_each_pair's_order": {"agree": 0, "disagree": 0, "too_close_to_tell": 3}}, "r²SCAN against HSE06": {"on_each_pair's_order": {"agree": 0, "disagree": 0, "too_close_to_tell": 3}, "mean_difference": -0.0307, "mean_absolute_difference_as_percent_of_the_mean_size": 3.0}, "TASK against HSE06": {"on_each_pair's_order": {"agree": 0, "disagree": 0, "too_close_to_tell": 3}, "mean_difference": 0.0223, "mean_absolute_difference_as_percent_of_the_mean_size": 2.2}, "LAK against HSE06": {"on_each_pair's_order": {"agree": 0, "disagree": 0, "too_close_to_tell": 3}, "mean_difference": -0.113, "mean_absolute_difference_as_percent_of_the_mean_size": 11.2}}}]}